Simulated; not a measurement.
{"formula": "Ag4P2S7", "space_group": "C2/c", "property": "point defect", "of": {"defect": "F on S's site", "site": ["S", "8f", 0.0047, 0.3654, 0.5993]}, "method": {"name": "r²SCAN supercell at one k-point, searched from several starting structures in PBEsol, corrected for its size, and set against HSE06's band edges", "program": "VASP 6.6.1, with our DFT code for the band edges and the permittivity, and pydefect 0.10.1 for the correction"}, "notes": ["The remaining notes are on the crystal's structure and ground state.", "r²SCAN puts Cu's and Ag's filled d levels too high, so such a compound's gap is typically 0.6 to 1.1 eV too narrow, and can close."], "caution": "Some of these results are doubtful; see the notes after them.", "values": {"host_band_gap_eV": 2.9, "stable_charges": [1, -1], "transition_levels": [{"charges": "+1/-1", "above_valence_band_eV": 1.65, "below_conduction_band_eV": 1.25}], "formation_energy_with_fermi_level_at_valence_band_top_eV": {"+1": -0.14, "0": 1.81, "-1": 3.16}, "formation_energy_with_fermi_level_in_mid_gap_eV": 1.31, "growth_for_these_energies": {"favours_the_defect": "most", "chemical_potentials_from_elements_at_0_K_eV": {"F": -3.35, "S": -0.18}, "in_equilibrium_with": ["solid Ag₃PS₄ from the Materials Project", "solid Ag₂PS₃ from the Materials Project", "solid PSF₃ (structure by analogy)"]}, "capture_of_a_carrier": {"charge_before": 0, "captures": "electron", "zero_phonon_line_eV": 1.55, "relaxation_energy_eV": 0.9, "mean_phonon_energy_meV": 25, "huang_rhys_factor": null, "classical_barrier_to_nonradiative_capture_eV": 0.12, "emission_peak_if_radiative_eV": 0.65, "emission_width_at_300_K_eV": 0.53}}, "structure": {"cell": {"a": 10.881, "b": 6.547, "c": 16.333, "beta": 106.73}, "sites": [["Ag", "8f", 0.0394, 0.2153, 0.0538], ["Ag", "8f", 0.2421, 0.2084, 0.662], ["P", "8f", 0.1088, 0.1779, 0.8567], ["S", "4e", 0, -0.0024, 0.25], ["S", "8f", 0.0047, 0.3654, 0.5993], ["S", "8f", 0.1731, 0.064, 0.4359], ["S", "8f", 0.2439, 0.1786, 0.1766]], "relaxed_in": "r²SCAN", "starting_structure": "a measured one from the Crystallography Open Database"}, "ground_state": {"method": "r²SCAN", "program": "our DFT code", "energy_above_hull_meV_per_atom": 0, "magnetic_order": "none"}, "notes_on_the_results": {"notes": ["Charges from +1 to −1 were calculated, in a supercell of 78 atoms whose images lie 10.9 Å apart. There, at one mean-value k-point, away from Γ, VASP relaxed twelve defect structures with PBEsol, and then, with r²SCAN, the best at each charge that the defect held. A relaxation stops, often at its first step in the second functional, once it is predicted to gain under 4 meV more in the first or 8 meV in the second, and that gain is counted. One that runs out of steps may have up to 50 meV left. The size correction (after Kumagai and Oba) uses a static permittivity of 8.6 to 11.7 by axis. Of three sites it is on the one that is lowest at a charge of +1, by 0.07 and 0.73 eV in PBEsol. Its other charges were started only there, and on another site its levels may differ. Of the four sites that S has, only three were calculated.", "Aligned by the mean electrostatic potential, HSE06's valence-band top lies 0.48 eV below r²SCAN's, and its conduction-band bottom 0.23 eV above r²SCAN's, whose gap is 2.19 eV with the supercell's settings. Unless it is said below, a deep level stays put while those edges move, so its depth changes by that edge's shift.", "The level (+1/−1) takes more than one electron at once (negative U), and there the charge 0 lies 0.30 eV higher.", "At a charge of +1, it has 1 P at 1.59 Å, where S had 1 P at 2.01 Å and 2 Ag at 2.60 to 2.69 Å (of which 2 Ag are now 3.57 to 3.79 Å away), and lies 0.6 Å off the site, and one Ag atom has moved 1.2 Å away from the defect's site. At a charge of −1, it has 1 P at 1.68 Å and 1 Ag at 2.62 Å, where S had 1 P at 2.01 Å and 2 Ag at 2.60 to 2.69 Å (of which 1 Ag is now 4.05 Å away), and lies 1.3 Å off the site.", "At a charge of 0 the defect can capture an electron from the conduction-band bottom, which frees 1.55 eV. The atoms then move, by 19.8 amu^½ Å in mass-weighted distance, and give 0.90 eV to phonons, so the emission peaks at 0.65 eV. Of that relaxation, 0.06 eV is the correction for the cell's size, mostly for the ions' polarisation beyond it. The motion and its forces are only those within the cell. By the forces that set off that motion, the phonons' mean energy is 25 meV, and so the Huang–Rhys factor is 35. That makes the band 0.36 eV wide at half its height in the cold, and 0.53 eV at 300 K. The two states' parabolas cross 0.12 eV up, which is the classical barrier to capture without light. Any error in HSE06's gap passes into these energies. This capture is at the level (0/−1), 1.35 eV above the valence-band top and 1.55 eV below the conduction-band bottom. That isn't among the levels above, since the state at a charge of 0 misses being stable by 0.30 eV where it comes nearest. In that state, with one unpaired electron and 49% of the atoms' spin on one P and one S, it has 1 P at 1.59 Å, where S had 1 P at 2.01 Å and 2 Ag at 2.60 to 2.69 Å (of which 2 Ag are now 3.25 to 3.76 Å away), and lies 0.7 Å off the site, and one Ag atom has moved 1.0 Å away from the defect's site. Stiff modes rule the phonons' mean energy, and far softer ones the atoms' motion, so that Huang–Rhys factor can't be trusted. The electron is taken from its band's edge, though by this method it first traps itself in this crystal, by 0.54 eV, which would lower the zero-phonon line by as much. In our tests in GaN, this method's emission peaks were 0.15 to 0.9 eV too low.", "F₂ is taken as no richer than at 1000 K and 1 bar, and all else is at 0 K. With the Fermi level less than 0.14 eV above the valence-band top its energy is below zero, so it would form until it had pushed the Fermi level back.", "Only the nearest neighbours are listed, so longer bonds may be left out. HSE06 often makes so wide a gap too narrow, by a few tenths of an eV or, in the widest, by over 2 eV, so levels may lie further from one edge or both than is given, and one just inside the true gap may be missed. The edges' error also passes into the formation energies of charged states, and of those with a shallow or localised carrier."], "on_the_method": {"known_error": "Twenty donors' levels were 0.15 eV from measured ones on average, but the seven deeper than 0.1 eV were 0.4 off and the worst 1.4; formation energies were 0.5 eV off for Schottky and Frenkel pairs, nearly all in halides, and a like calculation of neutral oxygen vacancies was 0.8 eV off."}}, "run_times": {"this_property": ["Our DFT code, r²SCAN single point (26 atoms, 15 k-points): 15 s on 4 vCPUs (AMD EPYC).", "Our DFT code, HSE06 single point with band energies (26 atoms, 15 k-points, bands at 2 k-points): 4.5 min on 16 vCPUs (AMD EPYC).", "Our DFT code, r²SCAN single point with band energies (26 atoms, 36 k-points, bands at 4 k-points): 11 s on 16 vCPUs (AMD EPYC).", "Our DFT code, r²SCAN DFPT Γ-point phonons, permittivity and Born charges with their ground state (26 atoms, 32 k-points, further k-points of its own for the field's response): 2.5 min on 16 vCPUs (AMD EPYC).", "pydefect, finite-size charge corrections, 13 runs: 2 to 3 s each on 4 vCPUs (Intel Xeon), summing to 28 s.", "Its runs, timed or not, include those on the perfect crystal, and any on an element, but not those behind its hull of competing phases."]}}